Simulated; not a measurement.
{"formula": "W10O29", "space_group": "P2/m", "property": "relaxed structure and ground state", "method": {"name": "PBEsol", "program": "VASP 6.6.1", "in_general": "The crystal is relaxed with density functional theory in VASP, a plane-wave PAW code, using PBEsol, a GGA functional, with spin. DFT starts from a learned potential's guess (PET-MAD or PET-OMat) where that lies near the starting structure, and from the starting structure too where the guess goes far. A few collinear magnetic orders are tried wherever a moment survives, and the relaxation keeps the starting symmetry unless such an order lowers it. All this is at 0 K, for perfectly ordered crystals, without zero-point energy, spin–orbit coupling, a Hubbard U or long-range dispersion forces. VASP gives the energies, forces and stresses, and our own optimiser moves the atoms and the cell, with the stress corrected for the finite cutoff."}, "values": {"volume_Å3_per_atom": 13.82, "density_g_per_cm3": 7.09, "formation_energy_eV_per_atom": -2.215, "band_gap_eV": 0.0, "magnetic_order": "none"}, "structure": {"cell": {"a": 12.078, "b": 3.785, "c": 23.65, "beta": 94.44}, "sites": [["W", "2m", 0.0168, 0, 0.823], ["W", "2m", 0.1136, 0, 0.3298], ["W", "2m", 0.1444, 0, 0.9736], ["W", "2m", 0.1757, 0, 0.6188], ["W", "2m", 0.2353, 0, 0.4861], ["W", "2m", 0.2719, 0, 0.1238], ["W", "2m", 0.3079, 0, 0.7727], ["W", "2m", 0.4002, 0, 0.2761], ["W", "2m", 0.436, 0, 0.9248], ["W", "2m", 0.4741, 0, 0.5679], ["O", "1a", 0, 0, 0], ["O", "1d", 0.5, 0, 0], ["O", "2m", 0.0339, 0, 0.6382], ["O", "2m", 0.0506, 0, 0.259], ["O", "2m", 0.082, 0, 0.8956], ["O", "2m", 0.1237, 0, 0.5323], ["O", "2m", 0.1267, 0, 0.1539], ["O", "2m", 0.1618, 0, 0.7912], ["O", "2m", 0.1722, 0, 0.416], ["O", "2m", 0.2088, 0, 0.0506], ["O", "2m", 0.2498, 0, 0.6871], ["O", "2m", 0.2591, 0, 0.3119], ["O", "2m", 0.291, 0, 0.9484], ["O", "2m", 0.3192, 0, 0.5743], ["O", "2m", 0.3351, 0, 0.2059], ["O", "2m", 0.3701, 0, 0.8447], ["O", "2m", 0.4013, 0, 0.4797], ["O", "2m", 0.4179, 0, 0.1028], ["O", "2m", 0.4547, 0, 0.7425], ["O", "2m", 0.4666, 0, 0.362], ["O", "2n", 0.0175, 0.5, 0.8182], ["O", "2n", 0.1138, 0.5, 0.3377], ["O", "2n", 0.1445, 0.5, 0.9731], ["O", "2n", 0.1783, 0.5, 0.6113], ["O", "2n", 0.2515, 0.5, 0.4887], ["O", "2n", 0.2718, 0.5, 0.1279], ["O", "2n", 0.3077, 0.5, 0.7663], ["O", "2n", 0.4015, 0.5, 0.2841], ["O", "2n", 0.4364, 0.5, 0.9225], ["O", "2n", 0.4727, 0.5, 0.5623]], "relaxed_in": "PBEsol", "starting_structure": "a measured one from the Crystallography Open Database", "before_relaxation": {"space_group": "P2/m", "cell": {"a": 12.1, "b": 3.78, "c": 23.4, "beta": 95}, "sites": [["W", "2m", 0.019, 0, 0.822], ["W", "2m", 0.11, 0, 0.331], ["W", "2m", 0.147, 0, 0.974], ["W", "2m", 0.178, 0, 0.618], ["W", "2m", 0.24, 0, 0.483], ["W", "2m", 0.273, 0, 0.128], ["W", "2m", 0.308, 0, 0.771], ["W", "2m", 0.403, 0, 0.28], ["W", "2m", 0.437, 0, 0.923], ["W", "2m", 0.47, 0, 0.568], ["O", "1a", 0, 0, 0], ["O", "1d", 0.5, 0, 0], ["O", "2m", 0.034, 0, 0.643], ["O", "2m", 0.046, 0, 0.255], ["O", "2m", 0.083, 0, 0.898], ["O", "2m", 0.105, 0, 0.525], ["O", "2m", 0.127, 0, 0.153], ["O", "2m", 0.163, 0, 0.796], ["O", "2m", 0.175, 0, 0.407], ["O", "2m", 0.21, 0, 0.051], ["O", "2m", 0.243, 0, 0.694], ["O", "2m", 0.257, 0, 0.306], ["O", "2m", 0.292, 0, 0.948], ["O", "2m", 0.313, 0, 0.578], ["O", "2m", 0.338, 0, 0.204], ["O", "2m", 0.372, 0, 0.847], ["O", "2m", 0.4, 0, 0.474], ["O", "2m", 0.418, 0, 0.103], ["O", "2m", 0.452, 0, 0.745], ["O", "2m", 0.467, 0, 0.356], ["O", "2n", 0.019, 0.5, 0.822], ["O", "2n", 0.11, 0.5, 0.331], ["O", "2n", 0.147, 0.5, 0.974], ["O", "2n", 0.178, 0.5, 0.618], ["O", "2n", 0.24, 0.5, 0.483], ["O", "2n", 0.273, 0.5, 0.128], ["O", "2n", 0.308, 0.5, 0.771], ["O", "2n", 0.403, 0.5, 0.28], ["O", "2n", 0.437, 0.5, 0.923], ["O", "2n", 0.47, 0.5, 0.568]]}}, "measured": ["Measured at an unlisted temperature: a = 12.100 Å, b = 3.780 Å, c = 23.400 Å and β = 95.00° (Arkiv foer Kemi 1, 513, 1949; COD 1538317). The relaxed volume is 1.1% larger. In the measured cell, the relaxed fractional coordinates put every atom within 0.28 Å of its measured place. One W atom's nearest neighbours in the measured crystal include O at 1.88 Å, and in the relaxed one those two lie 2.13 Å apart."], "notes_on_the_results": {"notes": ["Relaxed W₁₀O₂₉: space group P2/m, 78 atoms in the primitive cell, 13.82 Å³ per atom, 7.09 g/cm³", "Neighbours: W1, W2, W3, W4, W6, W7, W8 and W9 have 6 O at 1.78 to 2.13 Å [WO₆ octahedron, uneven bonds, angles 73 to 101°]. W5 has 6 O at 1.77 to 2.25 Å [WO₆ octahedron, uneven bonds, angles 72 to 107°]. W10 has 6 O (5 at 1.75 to 1.95 and 1 at 2.20 Å) [WO₆ octahedron, uneven bonds, angles 74 to 106°]. O1, O2, O3, O5, O7, O8, O10, O12, O13, O16, O18, O19, O21, O22, O23, O24, O25, O26, O27, O28, O29 and O30 have 2 W at 1.81 to 2.00 Å (168 to 180° apart). O4, O9, O11, O15 and O20 have 2 W (1 at 1.75 to 1.79 and 1 at 2.03 to 2.13 Å) (170 to 178° apart). O6 has 2 W at 1.80 and 2.09 Å (114° apart). O14 and O17 have 3 W at 1.89 to 2.25 Å. The shortest W–W distance is 3.27 Å.", "DFT ends in this structure both from the starting structure and from a learned potential's guess.", "Formation energy: −2.215 eV per atom, from bcc W (space group Im-3m) and O₂ molecules.", "Magnetism: no moments. No lower state came from starting with parallel or opposed spins. A doubled cell would be over our limit of 80 atoms, and so spins that are one cell apart couldn't be opposed, as in W–W pairs at 3.79 Å. Moments that survive only when those are opposed would have been missed.", "Band gap (PBEsol): none, so it is a metal. Its Fermi level lies about 0.6 eV above a gap of about 0.7 eV, with 4 electrons between them for every 78 atoms. The density of states at the Fermi level, averaged over about 0.1 eV, is 0.11 per eV per atom."]}, "run_times": {"this_calculation": ["The learned potential PET-MAD, first guess at the structure, which DFT may not use (78 atoms): 38 s on 4 vCPUs (AMD EPYC).", "VASP, PBEsol single point, 11 runs (78 atoms): from 12 min (21 k-points, light settings) to 91 min (8 k-points, spin-polarised, light settings) on 32 vCPUs, summing to 5.6 h.", "The learned potential PET-OMat, finite-difference Hessian to precondition DFT's relaxation, 3 runs (78 atoms): 41 to 49 s each on 4 vCPUs, summing to 2.2 min.", "VASP, PBEsol relaxation, 3 runs (78 atoms): from 3.0 h (10 k-points, 14 steps) to 6.6 h (20 k-points, 16 steps) on 32 vCPUs (AMD EPYC), summing to 14 h.", "VASP, PBEsol single point with band energies (78 atoms, 48 k-points, bands at 55 k-points): 97 min on 32 vCPUs (AMD EPYC).", "Together these used 670 vCPU-hours."]}}